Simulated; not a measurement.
{"property": "hyperfine couplings of a paramagnetic defect, as ESR and ENDOR would see them", "host": "silicon", "formula": "Si", "defect": "Bi on a site of Si next to Se on a site of Si", "symbol": "Bi_Si–Se_Si", "charge": 0, "spin_S": "1/2", "method": "Every coupling is calculated by DFT, and not measured, in the plane-wave PAW program VASP 6.6.1 (a patched build), with the tensors as in Szász, Hornos, Marsman and Gali (Phys. Rev. B 88, 075202). Each is under its method's name: the screened hybrid HSE06; DD-PBE0, an unscreened hybrid with a share of 1/ε∞ = 0.089 of exact exchange (with ε∞ from HSE06 in our DFT code); the meta-GGA r²SCAN; or the GGA PBEsol. With less exact exchange a trapped carrier tends to spread further. The cell has 216 sites, on r²SCAN's lattice from our DFT code, with the Γ point alone, a cutoff of 400 eV and the PAW files Bi_d, Se_GW and Si_GW. The starting structure and the spin came from an earlier search over sites, shapes and spins, in r²SCAN and HSE06 in our DFT code. HSE06 relaxed it at that spin, aiming at forces under 0.05 eV/Å. Each method was then made self-consistent at that one structure and spin, from HSE06's orbitals. To show the one k-point's error, which is probably smaller in the hybrids, PBEsol was also run on a 2×2×2 Monkhorst–Pack mesh. It leaves out the frozen core's polarisation at Bi, Se and Si. No quadrupole coupling is given for Bi, as the field gradient there depends too much on the PAW file or on spin–orbit coupling. The calculation is scalar-relativistic, with no spin–orbit coupling, and so has no g shift and no orbital term. It has no vibrations either. Nuclear spins, moments and abundances are from EasySpin's table, after Stone (IAEA INDC(NDS)-0658 and 0650).", "lab_check": "For nuclei other than transition-metal guests' own, the method passed its check against 73 measured couplings of 45 centres: HSE06's median error in a coupling's size was 7%, with 65 within 30%. DD-PBE0's was 7%, r²SCAN's 10% and PBEsol's 19%. HSE06's median error in 16 measured quadrupole couplings' sizes was 8%, and 58 of 71 centres had the point group of their source's model. Signs weren't checked, and many of the measured values were read from abstracts or from others' tables. Another 8 measured centres have no finished calculation.", "known_error": "In tests in HSE06 on a few centres, the largest coupling of the atom with the most spin changed by up to 7% in a cell twice as large (5 centres, in SiC, AlN, Si₃N₄ and HfO₂), by up to 3% with a higher cutoff and finer grids (9 centres), and by under 1% when relaxed further (10). In the first two of those tests, weaker couplings changed by up to 11% and 6%. All of those were at the Γ point. For five more centres in smaller cells of InGaZnO₄, In₂O₃ and ZnO, three of them at a mean-value point, the higher cutoff and finer grids changed none by over 4%. In narrower gaps the spin reaches further, and the errors are larger: for Se⁺ in Si, in PBEsol, 512 sites on a mesh changed the nearest Si's coupling by about 20%, and a weaker one by over a factor of two. Each PAW file was tested on a few small radicals or free ions, against all-electron X2C in PySCF in the same functional, with the coupling's operator by our own code. Each isotope below has VASP's error in a for the worst test with s-like spin, and for the worst with pure p or d spin, whose a comes from polarisation alone, where there was such a test. Those errors are percentages of the all-electron HSE06 value, and a positive one lies on the side away from zero. With p or d spin, much of r²SCAN's and PBEsol's difference from HSE06 in a is this error in the core's treatment, so b and the atoms' spins compare the functionals more fairly. The field gradients weren't tested in that way. Quadrupole couplings of B, Zn, Ga, Ge and In may be somewhat off. Searching 61 defects again, with three times the random moves, found a lower state at 7 of their 183 stable charges (4%).", "definitions": "Couplings are for H = S·A·I, with the state's whole spin S, and include the sign of the isotope's magnetic moment. The isotropic part a is the contact term. The axial part b is half of the dipolar principal value of largest size, so an axial tensor has a + 2b along its axis and a − b across it. At g = 2, 28.0 MHz splits a line by 1 mT. Vzz is the electric field gradient's principal value of largest size, and η is |Vxx − Vyy|/|Vzz|. In the methods other than HSE06, b and Vzz are from the principal values whose axes lie nearest to HSE06's. An atom's spin is the net spin, in electrons, of all the space that is nearer to it than to any other atom, so a vacancy's is shared among its neighbours. The parts by angular momentum are those within its PAW sphere, which misses much of a diffuse orbital and can take in some of a neighbour's. Places are in Å from the defect's middle. They and the axes are in the Cartesian frame of the primitive cell below. A small v is a vacancy.", "notes": ["In HSE06 21% of the net spin lies on the half of the cell's atoms that are furthest from the defect and from its main spins, so its couplings probably depend on the cell's size."], "structure_in_HSE06": {"in_words": "One Se lies between the sites, with 3 Si at 2.42 to 2.44 Å and 1 Bi at 3.16 Å. One Bi lies on a 4-fold site of Si, with 3 Si at 2.62 to 2.63 Å and 1 Se at 3.16 Å. A 4-fold site of Si is empty, 1.05 Å from the Se and 2.11 Å from the Bi. Those two atoms are 3.16 Å apart.", "atoms_as_element_x_y_z_spin": ["Se 0.80 -0.82 -0.81 0.03", "Bi -1.01 1.02 1.01 0.01", "Si 1.72 1.23 -1.72 0.11", "Si 1.74 -1.72 1.26 0.11", "Si -1.26 -1.72 -1.74 0.11", "Si 0.26 2.64 2.64 0.00", "Si -2.64 2.64 -0.26 0.00", "Si -2.63 -0.26 2.63 0.00", "Si 3.01 -3.00 -0.21 0.01", "Si 0.21 -3.00 -3.01 0.01", "Si 3.01 -0.22 -3.01 0.01"]}, "spin_on_all_atoms_by_element": {"HSE06": {"Bi": 0.01, "Se": 0.03, "Si": 0.96}, "DD-PBE0": {"Bi": 0.01, "Se": 0.03, "Si": 0.96}, "r²SCAN": {"Bi": 0.01, "Se": 0.03, "Si": 0.97}, "PBEsol": {"Bi": 0.01, "Se": 0.03, "Si": 0.96}, "PBEsol on the mesh": {"Bi": 0.01, "Se": 0.04, "Si": 0.95}}, "isotopes": {"⁷⁷Se": {"I": "1/2", "γ/2π_MHz/T": 8.157, "natural_abundance_percent": 7.63, "tests_on_radicals": {"with s-like spin": {"all_electron_a_in_HSE06_MHz": 1098, "VASP's_error_percent": {"HSE06": 2, "r²SCAN": -3, "PBEsol": 5}}, "with pure p spin": {"all_electron_a_in_HSE06_MHz": -26.3, "VASP's_error_percent": {"HSE06": 36, "r²SCAN": 220, "PBEsol": -86}}, "VASP's_error_in_b_in_HSE06_percent": 2}}, "²⁰⁹Bi": {"I": "9/2", "γ/2π_MHz/T": 6.962, "Q_barn": -0.516, "natural_abundance_percent": 100.0, "tests_on_radicals": {"with s-like spin": {"all_electron_a_in_HSE06_MHz": 4787, "VASP's_error_percent": {"HSE06": 11, "r²SCAN": 16, "PBEsol": 15}}, "with pure p spin": {"all_electron_a_in_HSE06_MHz": -1416, "VASP's_error_percent": {"HSE06": 11, "r²SCAN": 11, "PBEsol": 9}}, "VASP's_error_in_b_in_HSE06_percent": 3}}, "²⁹Si": {"I": "1/2", "γ/2π_MHz/T": -8.465, "natural_abundance_percent": 4.6832, "tests_on_radicals": {"with s-like spin": {"all_electron_a_in_HSE06_MHz": -416, "VASP's_error_percent": {"HSE06": 1, "r²SCAN": -5, "PBEsol": 2}}, "with pure p spin": {"all_electron_a_in_HSE06_MHz": -145, "VASP's_error_percent": {"HSE06": 3, "r²SCAN": -15, "PBEsol": 8}}, "VASP's_error_in_b_in_HSE06_percent": -1}}}, "about_the_shells": "No symmetry was imposed on the runs. The approximate point group has those of the crystal's operations that keep the nearby atoms within 0.07 Å (0.2 Å in a flexible network, if its bonds match), and the main spins and their couplings within 15%, in HSE06 or on a mesh if one was run. Spins and tensors are averaged over it, since the supercell and its k-point often have less symmetry than the defect. Where they split like nuclei by more than that, the group found is too low. A shell is the nuclei of one element that lie about as far from the defect's middle and whose principal values match within about 5% of the largest, by symmetry or by chance. Its values are their mean, and its place, neighbours and axis are those of one of them. Only the defect's own atoms, those with the most spin and the most strongly coupled are given, and none that lies nearly as close to the defect's image in the next cell. The values are for one frozen structure, whose spin can be gathered on fewer atoms than ESR finds. A real centre that hops or tunnels between like distortions shows their average, and one on another of the host's sites may differ.", "approximate_point_group": "C3v", "shells": [{"nucleus": "⁷⁷Se", "count": 1, "role": "the defect's own", "place_Å": "0.80 -0.82 -0.81", "from_the_nearest_atom_with_the_most_spin_Å": 2.42, "neighbours": "3 Si at 2.42 to 2.44 Å and 1 Bi at 3.16 Å", "spin_on_each_atom": {"HSE06": 0.032, "DD-PBE0": 0.034, "r²SCAN": 0.026, "PBEsol": 0.034, "PBEsol on the mesh": 0.039}, "spin_in_its_sphere_in_HSE06": {"s": 0.026, "p": -0.004, "d": 0.003}, "isotropic_a_MHz": {"HSE06": 871, "DD-PBE0": 758, "r²SCAN": 803, "PBEsol": 578, "PBEsol on the mesh": 644}, "axial_b_MHz": {"HSE06": 22.3, "DD-PBE0": 18.5, "r²SCAN": 22.3, "PBEsol": 13.5, "PBEsol on the mesh": 15.7}, "principal_values_in_HSE06_MHz": [916, 849, 849], "axis_of_b_in_HSE06": "0.58 -0.58 -0.58"}, {"nucleus": "²⁰⁹Bi", "count": 1, "role": "the defect's own", "caution": "Some of these results are doubtful; see the notes after them.", "place_Å": "-1.01 1.02 1.01", "from_the_nearest_atom_with_the_most_spin_Å": 3.86, "neighbours": "3 Si at 2.62 to 2.63 Å and 1 Se at 3.16 Å", "spin_on_each_atom": {"HSE06": 0.008, "DD-PBE0": 0.008, "r²SCAN": 0.006, "PBEsol": 0.007, "PBEsol on the mesh": 0.009}, "spin_in_its_sphere_in_HSE06": {"s": 0.002, "p": -0.001, "d": 0.001}, "isotropic_a_MHz": {"HSE06": 235, "DD-PBE0": 234, "r²SCAN": 245, "PBEsol": 259, "PBEsol on the mesh": 108}, "axial_b_MHz": {"HSE06": 1.62, "DD-PBE0": 1.16, "r²SCAN": 1.98, "PBEsol": 0.8, "PBEsol on the mesh": 3.14}, "principal_values_in_HSE06_MHz": [238, 233, 233], "axis_of_b_in_HSE06": "0.58 -0.58 -0.58", "notes_on_the_results": {"caution": ["Between the one k-point and the mesh, PBEsol differs by over a third in this shell's largest hyperfine coupling, so every method is rough there."]}}, {"nucleus": "²⁹Si", "count": 3, "role": "the one with the most spin in HSE06", "place_Å": "-1.26 -1.72 -1.74", "neighbours": "3 Si at 2.33 to 2.34 Å and 1 Se at 2.44 Å", "spin_on_each_atom": {"HSE06": 0.108, "DD-PBE0": 0.099, "r²SCAN": 0.11, "PBEsol": 0.081, "PBEsol on the mesh": 0.084}, "spin_in_its_sphere_in_HSE06": {"s": 0.003, "p": 0.036}, "isotropic_a_MHz": {"r²SCAN": -29.2, "PBEsol": -12.0, "PBEsol on the mesh": -17.7}, "axial_b_MHz": {"HSE06": -11.6, "DD-PBE0": -10.9, "r²SCAN": -12.2, "PBEsol": -8.95, "PBEsol on the mesh": -9.15}, "principal_values_in_HSE06_MHz": [-44.5, -9.62, -9.47], "axis_of_b_in_HSE06": "0.59 0.57 0.57"}, {"nucleus": "²⁹Si", "count": 6, "place_Å": "0.21 5.23 -5.65", "from_the_nearest_atom_with_the_most_spin_Å": 5.81, "neighbours": "4 Si at 2.36 to 2.37 Å", "spin_on_each_atom": {"HSE06": 0.008, "DD-PBE0": 0.007, "r²SCAN": 0.008, "PBEsol": 0.007, "PBEsol on the mesh": 0.008}, "spin_in_its_sphere_in_HSE06": {"s": 0.002, "p": 0.001}, "isotropic_a_MHz": {"HSE06": -20.3, "DD-PBE0": -19.7, "r²SCAN": -19.5, "PBEsol": -19.9, "PBEsol on the mesh": -16.8}, "axial_b_MHz": {"HSE06": -0.46, "DD-PBE0": -0.43, "r²SCAN": -0.48, "PBEsol": -0.33, "PBEsol on the mesh": -0.46}, "principal_values_in_HSE06_MHz": [-21.2, -19.9, -19.8], "axis_of_b_in_HSE06": "0.79 -0.43 0.43"}, {"nucleus": "²⁹Si", "count": 3, "place_Å": "5.68 -0.22 -5.68", "from_the_nearest_atom_with_the_most_spin_Å": 5.79, "neighbours": "4 Si at 2.34 to 2.36 Å", "spin_on_each_atom": {"HSE06": 0.005, "DD-PBE0": 0.006, "r²SCAN": 0.006, "PBEsol": 0.006, "PBEsol on the mesh": 0.006}, "spin_in_its_sphere_in_HSE06": {"s": 0.002, "p": 0.001}, "isotropic_a_MHz": {"HSE06": -19.2, "DD-PBE0": -19.2, "r²SCAN": -18.8, "PBEsol": -20.3, "PBEsol on the mesh": -16.7}, "axial_b_MHz": {"HSE06": -0.45, "DD-PBE0": -0.48, "r²SCAN": -0.52, "PBEsol": -0.51, "PBEsol on the mesh": -0.42}, "principal_values_in_HSE06_MHz": [-20.1, -18.8, -18.6], "axis_of_b_in_HSE06": "0.68 -0.26 -0.68"}, {"nucleus": "²⁹Si", "count": 6, "place_Å": "1.57 -4.28 3.87", "from_the_nearest_atom_with_the_most_spin_Å": 3.66, "neighbours": "4 Si at 2.36 Å", "spin_on_each_atom": {"HSE06": 0.013, "DD-PBE0": 0.013, "r²SCAN": 0.012, "PBEsol": 0.012, "PBEsol on the mesh": 0.011}, "spin_in_its_sphere_in_HSE06": {"s": 0.002, "p": 0.001, "d": 0.001}, "isotropic_a_MHz": {"HSE06": -14.8, "DD-PBE0": -13.8, "r²SCAN": -14.6, "PBEsol": -11.9, "PBEsol on the mesh": -10.4}, "axial_b_MHz": {"HSE06": -0.69, "DD-PBE0": -0.65, "r²SCAN": -0.75, "PBEsol": -0.55, "PBEsol on the mesh": -0.4}, "principal_values_in_HSE06_MHz": [-16.1, -14.6, -13.6], "axis_of_b_in_HSE06": "0.95 -0.04 0.32"}, {"nucleus": "²⁹Si", "count": 3, "place_Å": "4.31 1.15 1.16", "from_the_nearest_atom_with_the_most_spin_Å": 3.85, "neighbours": "4 Si at 2.35 to 2.36 Å", "spin_on_each_atom": {"HSE06": 0.01, "DD-PBE0": 0.01, "r²SCAN": 0.011, "PBEsol": 0.01, "PBEsol on the mesh": 0.011}, "spin_in_its_sphere_in_HSE06": {"s": 0.001, "p": 0.001}, "isotropic_a_MHz": {"HSE06": -13.5, "DD-PBE0": -11.7, "r²SCAN": -12.8, "PBEsol": -9.75, "PBEsol on the mesh": -9.54}, "axial_b_MHz": {"HSE06": -0.78, "DD-PBE0": -0.73, "r²SCAN": -0.88, "PBEsol": -0.61, "PBEsol on the mesh": -0.71}, "principal_values_in_HSE06_MHz": [-15.1, -12.8, -12.7], "axis_of_b_in_HSE06": "0.78 -0.44 -0.44"}, {"nucleus": "²⁹Si", "count": 3, "place_Å": "0.21 -0.21 -5.66", "from_the_nearest_atom_with_the_most_spin_Å": 4.45, "neighbours": "4 Si at 2.36 Å", "spin_on_each_atom": {"HSE06": 0.002, "DD-PBE0": 0.002, "r²SCAN": 0.001, "PBEsol": 0.002, "PBEsol on the mesh": 0.003}, "spin_in_its_sphere_in_HSE06": {"s": 0.001}, "isotropic_a_MHz": {"PBEsol": -17.1}, "axial_b_MHz": {"HSE06": 0.1, "DD-PBE0": 0.09, "r²SCAN": 0.12, "PBEsol": 0.08, "PBEsol on the mesh": 0.08}, "principal_values_in_HSE06_MHz": [-13.6, -13.4, -13.2], "axis_of_b_in_HSE06": "0.70 -0.70 0.12"}], "agreement_between_methods": {"about": "Each is against HSE06. The overlap is 1 − Σ|s − s′|/Σ(|s| + |s′|) over all atoms, and is 1 where their spins are the same. The counts and the mean are over the shells above that have a principal value of 5 MHz or more in HSE06, and the mean is of the changes' sizes, in the principal value whose axis lies nearest to that of HSE06's largest.", "DD-PBE0": {"overlap_of_the_atoms'_spins": 0.97, "shells_with_the_same_sign_of_a": "8 of 8", "same_strongest_shell": true, "mean_change_in_the_largest_principal_value_percent": 7}, "r²SCAN": {"overlap_of_the_atoms'_spins": 0.97, "shells_with_the_same_sign_of_a": "8 of 8", "same_strongest_shell": true, "mean_change_in_the_largest_principal_value_percent": 5}, "PBEsol": {"overlap_of_the_atoms'_spins": 0.91, "shells_with_the_same_sign_of_a": "8 of 8", "same_strongest_shell": true, "mean_change_in_the_largest_principal_value_percent": 20}}, "host_crystal": {"space_group": "Fd-3m", "primitive_cell_Å": ["0.0000 2.7221 -2.7221", "-2.7221 -2.7221 0.0000", "0.0000 2.7221 2.7221"], "supercell_matrix": [[-3, -6, -3], [-3, 0, 3], [-3, 0, -3]], "nearest_image_Å": 16.3}, "run_times": ["a rough start in PBEsol or PBEsol+U, an HSE06 relaxation, and the couplings in HSE06 and then in the three other methods, and in PBEsol on a mesh, in VASP (216 atoms): 5,878 s on 32 vCPUs (AMD EPYC)."]}